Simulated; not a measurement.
{"formula": "YbZnPb", "space_group": "P6_3mc", "property": "Seebeck coefficient against doping and temperature", "of": {"carriers": "electrons"}, "method": {"name": "Boltzmann equation at a constant relaxation time, on r²SCAN's bands with spin–orbit coupling", "program": "The DFT code and BoltzTraP2 26.3.1", "known_error": "In our tests on six undoped semimetals at 300 K, it had the wrong sign in four, and missed the measured coefficients by 9 to 177 μV/K. In later tests with the DFT code on ScAs and WSi₂, whose bands overlap by over 1 eV, it had the right signs, and missed their small coefficients by up to 7 μV/K. Our only test on a doped crystal whose bands overlap by over 0.1 eV in r²SCAN was Cu₃SbSe₄, which is really a semiconductor, and there it missed measured coefficients by up to 340 μV/K."}, "notes": ["Each mass is that of one parabolic band with as many electrons and the same conductivity or Seebeck coefficient. Those are of the electrons alone, and count the undoped crystal's own among them.", "The values without an axis are for grains of all orientations side by side.", "While one sign of carrier conducts, the coefficient depends on how the relaxation time changes with energy, and not on its length. The second set of values has scattering in proportion to the density of states, which in doped crystals missed measurements by more, nearly always falling short, and sometimes had the wrong sign. Among undoped semimetals it had the measured sign in CoSi, NbP, NbAs, TaAs and ScAs, but on r²SCAN's bands not in Fe₂VAl.", "Doping only moves the Fermi level in the static crystal's bands, which is crude at 10²¹ per cm³. Phonon drag and polarons are left out, and whether the crystal can be so doped or so heated isn't calculated.", "The remaining notes are on the crystal's structure and ground state.", "r²SCAN binds trivalent Yb too weakly, by about 0.6 eV for each Yb atom beyond its usual error, and divalent YbCl₂ by 0.4, in our tests against measurement. It also puts Yb's filled 4f levels too high, which narrows the gap of a compound of divalent Yb or closes it."], "caution": "Some of these results are doubtful; see the notes after them.", "values": {"net_doping_per_cm3": [1e+18, 1e+19, 1e+20, 1e+21], "seebeck_coefficient_microvolt_per_K": {"300 K": [-57, -57, -56, -42], "600 K": [-69, -69, -68, -59], "900 K": [-69, -69, -69, -63]}, "seebeck_coefficient_with_scattering_by_density_of_states_microvolt_per_K": {"300 K": [-88, -88, -85, -60], "600 K": [-86, -86, -84, -70], "900 K": [-70, -69, -69, -58]}, "seebeck_coefficient_by_axis_microvolt_per_K": {"a": {"300 K": [-60, -59, -58, -43], "600 K": [-70, -70, -69, -60], "900 K": [-70, -70, -70, -63]}, "c": {"300 K": [-42, -42, -42, -38], "600 K": [-62, -62, -61, -55], "900 K": [-62, -62, -62, -56]}}, "conductivity_over_relaxation_time_1e18_per_ohm_m_s": {"300 K": [77, 77, 80, 110], "600 K": [120, 120, 120, 140], "900 K": [160, 160, 170, 180]}, "conductivity_over_relaxation_time_by_axis_1e18_per_ohm_m_s": {"a": {"300 K": [100, 100, 100, 150], "600 K": [160, 160, 160, 190], "900 K": [210, 210, 220, 240]}, "c": {"300 K": [32, 32, 32, 43], "600 K": [47, 48, 48, 55], "900 K": [62, 62, 63, 68]}}, "undoped_seebeck_coefficient_microvolt_per_K": {"300 K": -57, "600 K": -69, "900 K": -69}, "undoped_seebeck_coefficient_with_scattering_by_density_of_states_microvolt_per_K": {"300 K": -88, "600 K": -86, "900 K": -70}, "undoped_seebeck_coefficient_by_axis_microvolt_per_K": {"a": {"300 K": -60, "600 K": -70, "900 K": -70}, "c": {"300 K": -42, "600 K": -62, "900 K": -62}}, "undoped_conductivity_over_relaxation_time_1e18_per_ohm_m_s": {"300 K": 77, "600 K": 120, "900 K": 160}, "undoped_conductivity_over_relaxation_time_by_axis_1e18_per_ohm_m_s": {"a": {"300 K": 100, "600 K": 160, "900 K": 210}, "c": {"300 K": 32, "600 K": 47, "900 K": 62}}, "undoped_carriers_of_each_sign_per_cm3": {"300 K": 1.1e+21, "600 K": 1.7e+21, "900 K": 2.3e+21}, "fermi_level_above_the_conduction_band_bottom_eV": {"300 K": [0.12, 0.12, 0.12, 0.17], "600 K": [0.19, 0.19, 0.19, 0.22], "900 K": [0.26, 0.26, 0.26, 0.29]}, "conductivity_mass_in_electron_masses": {"300 K": [0.52, 0.51, 0.51, 0.46], "600 K": [0.45, 0.45, 0.45, 0.44], "900 K": [0.44, 0.44, 0.44, 0.44]}, "seebeck_mass_in_electron_masses": {"300 K": [2.7, 2.7, 2.7, 2.3], "600 K": [2.1, 2.1, 2.1, 1.9], "900 K": [1.7, 1.7, 1.7, 1.6]}, "highest_power_factor_over_relaxation_time_1e10_W_per_m_K2_s": {"300 K": 25, "600 K": 58, "900 K": 79}, "doping_at_that_power_factor_per_cm3": {"300 K": 1e+17, "600 K": 1e+17, "900 K": 1e+17}, "seebeck_coefficient_at_that_power_factor_microvolt_per_K": {"300 K": -57, "600 K": -69, "900 K": -69}, "overlap_of_these_bands_eV": 0.44}, "structure": {"cell": {"a": 4.711, "c": 7.506}, "sites": [["Yb", "2a", 0, 0, 0], ["Zn", "2b", "1/3", "2/3", 0.1854], ["Pb", "2b", "1/3", "2/3", 0.777]], "relaxed_in": "r²SCAN", "starting_structure": "a calculated one from the Materials Project"}, "ground_state": {"method": "r²SCAN", "program": "dft", "energy_above_hull_meV_per_atom": 0, "magnetic_order": "none"}, "notes_on_the_results": {"notes": ["The undoped crystal's own electrons and holes change the coefficient by 10 μV/K or more up to 10²¹ per cm³ at 300 K, up to 10²¹ at 600 K and up to 10²¹ at 900 K, and the second set's often at heavier doping and lower temperature too. Those values hang on the overlap, and on giving electrons and holes the same relaxation time. r²SCAN can close a real gap.", "The bands have an overlap of 0.44 eV, against an overlap of 0.80 eV without spin–orbit coupling. A narrow gap or an overlap can change much with the method, and these results with it. r²SCAN puts empty f bands too low and filled ones too high, so these results would be unreliable if the narrow f bands of Yb lay near a band edge, which this calculation doesn't tell.", "Within 0.3 eV of their bottom, the conduction bands have minima at M (3 valleys). Valleys with a barrier of under 15 meV between them count as one.", "BoltzTraP2 interpolated the bands from 643 k-points that symmetry leaves distinct, and misses further points in and around the overlap by about 2 meV.", "If the real crystal has a gap, even HSE06 may leave it too narrow or closed, since the structure was relaxed without one, which can move the bonds that set it.", "The undoped values hang on the overlap, and the coefficient above all on the assumption that electrons and holes have the same relaxation time.", "The highest power factor is sought among the dopings of 10¹⁷ to 10²¹ per cm³ that give the coefficient the carriers' own sign, and leave the Fermi level within 0.5 eV of the overlap. At 300, 600 and 900 K it is still rising at one of those limits. At 300, 600 and 900 K its coefficient is under 100 μV/K in size, so the carriers' own conduction of heat would leave a poor thermoelectric.", "The remaining notes are on the crystal's structure and ground state.", "Learned potentials relaxed some other structures of this formula and put them higher, and DFT didn't calculate them, so one may still be lower.", "Spin–orbit coupling takes the ground state's density of states at the Fermi level from 0.25 to 0.83 per eV per atom. So large a change may come from a sharp peak, and is then unreliable."]}, "run_times": {"this_property": ["r²SCAN+SOC single point with band energies, 4 runs (6 atoms, 486 k-points): from 18 s (bands at 30 k-points) to 68 s (bands at 249 k-points) on 16 vCPUs (AMD EPYC), summing to 2.8 min.", "BoltzTraP2, band interpolation and Boltzmann transport (6 atoms, 32 bands, 643 irreducible k-points): 41 s on 4 vCPUs (AMD EPYC).", "BoltzTraP2, band interpolation and search for valleys (6 atoms, 32 bands, 643 irreducible k-points): 26 s on 4 vCPUs (AMD EPYC).", "Together these used 49 vCPU-minutes."]}}